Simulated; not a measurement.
{"formula": "Sr2Bi2Te5", "space_group": "P-3m1", "property": "one free layer's structure and bands, and the energy to peel it off the crystal", "method": {"name": "r²SCAN+rVV10, with HSE06 for the gap that is marked so", "program": "dft", "known_error": "In our tests its exfoliation energies lay within the wide scatter of measurements for three crystals and 35% under the one measurement for a fourth, the gaps of 11 monolayers were on average a fifth narrower than tunnelling spectra give on a substrate (which itself narrows them), and the ionisation energies of three dichalcogenides were within 0.15 eV of the usual values on a substrate, so that with the narrow gaps their affinities came out 0.4 to 0.6 eV too large, while wide-gap BN's ionisation energy was 1.5 eV too small. Those tests were all without HSE06."}, "notes": ["The layer's other figures leave out spin–orbit coupling.", "The shortest contact between the crystal's layers is Te–Te.", "The layer was relaxed with about 14 Å of vacuum between its images, keeping its symmetry, and wasn't tested for distortions or unstable vibrations. Its cell is converged to about 0.3% by its stress, with any steps made between relaxations in fixed cells.", "The space group and the ground state are the bulk crystal's, as are the sizes of the errors in the later notes, though their warnings about the method hold for the layer too.", "The remaining notes are on the crystal's structure and ground state.", "Without spin–orbit coupling, the gap in r²SCAN+rVV10 of a compound of Pb, Bi or Po can be far wider than the real one, as it is in PbTe and Bi₂Te₃.", "With spin–orbit coupling a gap in r²SCAN+rVV10 is usually too narrow, so it needn't be nearer the real one than the gap without."], "caution": "Some of these results are doubtful; see the notes after them.", "structure": {"free_layer": {"layer_group_in_its_standard_setting": "p-3m1", "cell": {"a": 4.52, "b": 4.52, "gamma": 120.0}, "columns": ["element", "x", "y", "height_Å"], "atoms": [["Sr", 0.3333, 0.6667, -1.993], ["Sr", 0.6667, 0.3333, 1.993], ["Bi", 0.0, 0.0, -6.02], ["Bi", 0.0, 0.0, 6.02], ["Te", 0.3333, 0.6667, -7.649], ["Te", 0.6667, 0.3333, -4.004], ["Te", 0.0, 0.0, 0.0], ["Te", 0.3333, 0.6667, 4.004], ["Te", 0.6667, 0.3333, 7.649]], "relaxed_in": "r²SCAN+rVV10"}, "bulk_crystal": {"cell": {"a": 4.537, "c": 18.151}, "sites": [["Sr", "2d", "1/3", "2/3", 0.1095], ["Bi", "2c", 0, 0, 0.3306], ["Te", "1a", 0, 0, 0], ["Te", "2d", "1/3", "2/3", 0.4201], ["Te", "2d", "1/3", "2/3", 0.78]], "relaxed_in": "r²SCAN+rVV10", "starting_structure": "a calculated one, made by putting other elements into a structure from the Materials Project or the Crystallography Open Database and relaxing it with the learned potential PET-OMat"}}, "values": {"exfoliation_energy_meV_per_Å2": 18.4, "exfoliation_energy_meV_per_atom": 36, "layer_band_gap_eV": 1.52, "layer_gap_is_direct": false, "layer_least_direct_gap_eV": 1.64, "layer_valence_top_at": "a point 0.3 of the way from Γ to K", "layer_conduction_bottom_at": "Γ", "layer_band_gap_hse06_eV": 1.74, "layer_band_gap_with_spin_orbit_eV": 0.66, "layer_ionisation_energy_eV": 5.95, "layer_electron_affinity_eV": 4.43, "layer_magnetic_order": "none", "layer_thickness_between_outermost_nuclei_Å": 15.3, "layer_strain_when_freed_percent": -0.4, "layer_spacing_in_the_crystal_Å": 18.15, "shortest_contact_between_layers_Å": 3.91}, "ground_state": {"method": "r²SCAN+rVV10", "program": "dft", "energy_above_hull_meV_per_atom": 36, "magnetic_order": "none"}, "notes_on_the_results": {"notes": ["Where the edges lie is less sure than the gap, since other valleys may come close.", "In HSE06, by the DFT code, at the same positions and without spin–orbit coupling, the layer's gap is 1.74 eV, indirect by 0.14 eV. The crystal's gap in HSE06 is 1.08 eV.", "In the DFT code's r²SCAN+rVV10, the layer's gap is 0.66 eV with spin–orbit coupling and 1.52 eV without."]}, "run_times": {"this_property": ["r²SCAN+rVV10 single point, 7 runs (9 atoms): from 9 s to 16 s (both of those: 98 k-points) on 4 vCPUs (AMD EPYC), summing to 78 s.", "r²SCAN+rVV10 single point (9 atoms, 98 k-points): 14 s on 16 vCPUs (AMD EPYC).", "r²SCAN+rVV10 relaxation in a fixed cell, 3 runs (9 atoms, 49 k-points, cell with vacuum, 5 steps): 7 to 11 s each on 16 vCPUs (AMD EPYC), summing to 28 s.", "r²SCAN+rVV10 single point with band energies, 4 runs (9 atoms, 25 k-points, cell with vacuum): from 14 s (bands at 14 k-points) to 34 s (bands at 27 k-points) on 4 vCPUs (AMD EPYC), summing to 84 s.", "HSE06 single point with band energies (9 atoms, 25 k-points, bands at 2 k-points, cell with vacuum): 35 s on 16 vCPUs (AMD EPYC).", "HSE06 single point (9 atoms, 72 k-points): 19 s on 16 vCPUs (AMD EPYC).", "r²SCAN+rVV10+SOC single point with band energies, 2 runs (9 atoms, 25 k-points, cell with vacuum): 13 s (with a search for the band edges over many further k-points) and 16 s (bands at 8 k-points) on 16 vCPUs (AMD EPYC).", "Together these used 44 vCPU-minutes."]}}